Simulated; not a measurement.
{"formula": "Rb2LiAlBi2", "space_group": "Ibam", "property": "effective masses", "method": {"name": "HSE06 with spin–orbit coupling and without phonons, as the bare bands' conductivity masses, averaged over each edge's carriers at 300 K", "program": "dft"}, "notes": ["Coordinates of k are in the reciprocal axes of the conventional cell.", "The remaining notes are on the crystal's structure and ground state.", "The ground state's two gaps alone don't show whether spin–orbit coupling has inverted the bands.", "Without spin–orbit coupling, the gap in r²SCAN+rVV10 of a compound of Pb, Bi or Po can be far wider than the real one, as it is in PbTe and Bi₂Te₃.", "With spin–orbit coupling a gap in r²SCAN+rVV10 is usually too narrow, unless the bands are inverted, so it needn't be nearer the real one than the gap without."], "caution": "Some of these results are doubtful; see the notes after them.", "values": {"electron_mass_mₑ": 0.09, "electron_mass_in_the_lightest_direction_mₑ": 0.078, "electron_mass_in_the_heaviest_direction_mₑ": 0.11, "electron_density_of_states_mass_mₑ": 0.084, "effective_density_of_conduction_states_at_300_K_per_cm3": 6.1e+17, "hole_mass_mₑ": 0.34, "hole_mass_in_the_lightest_direction_mₑ": 0.22, "hole_mass_in_the_heaviest_direction_mₑ": 8.3, "hole_density_of_states_mass_mₑ": 0.7, "effective_density_of_valence_states_at_300_K_per_cm3": 1.5e+19}, "structure": {"cell": {"a": 6.965, "b": 16.6, "c": 6.958}, "sites": [["Rb", "8j", 0.2332, 0.17, 0], ["Li", "4a", 0, 0, 0.25], ["Al", "4b", 0.5, 0, 0.25], ["Bi", "8j", 0.2282, 0.4065, 0]], "relaxed_in": "r²SCAN+rVV10", "starting_structure": "a calculated one, made by putting other elements into a structure from the Materials Project or the Crystallography Open Database and relaxing it with the learned potential PET-OMat"}, "ground_state": {"method": "r²SCAN+rVV10", "program": "dft", "energy_above_hull_meV_per_atom": 0, "magnetic_order": "none"}, "notes_on_the_results": {"notes": ["Electrons at 300 K, from the DFT code's levels in HSE06, with spin–orbit coupling. The sums are on a k-mesh of 53,856 points, which is filled where there are carriers. HSE06's levels were found at 24 distinct points, and give a gap of 0.54 eV. The electrons lie in one valley at Γ. Another minimum is 0.31 eV further from the gap, in eight valleys near k = (0.49, 0.53, 0.43).", "Over all their valleys, the conductivity mass is 0.078 mₑ along c, 0.088 along a and 0.11 along b, with a harmonic mean of 0.090. The density-of-states mass is 0.084 mₑ, and so the complexity factor is 0.9, which is that mass over the conductivity mass's harmonic mean in all three directions, both unrounded, to the power 3/2. Among the calculated states within 0.1 eV of the edge, the next band lies at least 0.26 eV higher at the same wavevector.", "The least direct gap is only 0.58 eV. Light masses often go nearly as that gap, and then share HSE06's error in it. Their mean at 300 K can be well above the mass at the edge itself.", "Holes at 300 K, from the DFT code's levels in HSE06, with spin–orbit coupling. The sums are on a k-mesh of 1,296 points, which is filled where there are carriers. HSE06's levels were found at 28 distinct points, and give a gap of 0.54 eV. The holes lie in one valley at the zone-boundary point k = (0, 1, 0).", "Over all their valleys, the conductivity mass is 0.22 mₑ along c, 0.23 along a and 8.33 along b, with a harmonic mean of 0.34. The density-of-states mass is 0.70 mₑ, and so the complexity factor is 3.0, which is that mass over the conductivity mass's harmonic mean in all three directions, both unrounded, to the power 3/2. Among the calculated states within 0.1 eV of the edge, the next band lies at least 0.35 eV lower at the same wavevector."], "on_the_method": {"known_error": "We have no test on so narrow a gap, and in our tests on 15 crystals without moments and with gaps over 1 eV, HSE06's electron masses were typically 10% from the measured ones, while holes' are less sure."}}, "run_times": {"this_property": ["HSE06 single point with band energies (12 atoms, 48 k-points, bands at 4 k-points): 16 min on 16 vCPUs (AMD EPYC).", "r²SCAN single point with band energies, 2 runs (12 atoms, 16 k-points, bands at 31 k-points): 12 s each on 4 vCPUs (AMD EPYC).", "r²SCAN+SOC single point with band energies, 19 runs (12 atoms, 16 k-points): from 17 s (bands at 4 k-points) to 76 s (bands at 51 k-points) on 16 vCPUs (AMD EPYC), summing to 12 min.", "r²SCAN+SOC single point with band energies, 10 runs (12 atoms, 16 k-points): from 26 s (bands at 1 k-point) to 53 s (bands at 2 k-points) on 4 vCPUs (AMD EPYC), summing to 6.9 min.", "HSE06+SOC single point with band energies, 8 runs (12 atoms, 3×3×3 k-mesh): from 2.8 min (bands at 2 k-points) to 15 min (bands at 8 k-points) on 32 vCPUs (AMD EPYC), summing to 58 min.", "Together these used 39 vCPU-hours."]}}